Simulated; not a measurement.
{"material": "amorphous SiO₂/largely crystalline HfO₂ with an oxide layer of 75% Th and 25% Ge", "family": "dipole layers between amorphous silica and largely crystalline hafnia", "design": {"dopant": "Ge", "codopant": "Th", "share": 75}, "added_cations_1e14_per_cm2": {"Ge": 1.81, "Th": 5.44}, "method": "Learned potentials made this structure. NEP89 quenched the two films, and PET-MAD relaxed them, and then, with every mass set to 25 u, melted the middle of the stack at 5000 K, held it at 3200 K for 4.5 ps, cooled it to 1400 K in 9 ps and then to 100 K, and relaxed it. r²SCAN at 500 eV (PAW, Γ point, dipole correction) then relaxed it for up to 12 steps, towards 0.12 eV/Å. Atoms tagged 0 stayed where the potentials put them, and those tagged 2 moved as one body. The undoped stacks' and crystalline oxides' values were calculated beforehand in the DFT code, with the same PAW files. A threshold shift is the vacuum step of a blank, which is the same stack with a layer of HfO₂, less this stack's.", "check_against_measurements": "This method missed its check: for six elements, differences between mean shifts were 0.32 V off, where 0.25 was allowed and predicting no change gives 0.44. That supports a large change's direction, and not its size. The other quantities are unchecked. No measured shift was compared for Ge. No measured shift was compared for Th.", "limits": "There is no silicon channel, gate metal or fixed charge, and the layer was put at the interface by hand. The potentials have no explicit long-range electrostatics. PET-MAD's energies favour large dipoles more than r²SCAN's do, so it probably exaggerates differences between layers. The slab's free faces can set its gap. The melt's height is fixed by an assumed volume for each oxide, which the added thickness mostly repeats.", "note": "This is one small glass. Its step scatters from glass to glass by 0.6 to 1.2 V, depending on the layer, so only the mean of many is a prediction. A state's shares are as the DFT code divides it among the atoms, and another division would give other shares.", "zero_of_the_shifts": "The blank only adds HfO₂ to HfO₂, which should shift nothing, yet its vacuum step lies 0.26 ± 0.05 V from that of the stack with no layer, for an unknown cause. So the zero of these shifts is unsure by about that much, and those from the blank were mostly more negative than the measured ones.", "threshold_shift_of_all_cells_V": {"mean": -0.305, "standard_error": 0.062, "cells": 126, "mean_from_the_stack_with_no_layer": -0.036}, "r2SCAN": {"vacuum_step_hafnia_less_silica_eV": -0.982, "slab_gap_eV": 4.107, "highest_filled_state_shares": {"O": 0.94, "Si": 0.0, "Hf": 0.04, "Th": 0.02, "Ge": 0.0}, "lowest_empty_state_shares": {"O": 0.4, "Si": 0.0, "Hf": 0.57, "Th": 0.02, "Ge": 0.01}, "threshold_shift_V": -0.859, "largest_force_left_eV_per_angstrom": 0.194, "dopants": {"Ge": {"effective_coordination_number": 4.21, "oxygen_bond_angstrom": 1.783, "share_of_its_oxygens_on_Si": 0.0, "share_of_its_oxygens_on_Hf": 0.38}, "Th": {"effective_coordination_number": 5.76, "oxygen_bond_angstrom": 2.34, "share_of_its_oxygens_on_Si": 0.46, "share_of_its_oxygens_on_Hf": 0.38}}, "Si_O_Si_bridges": 41, "oxygens_on_one_Si": 14, "O_O_bonds": 0}, "structure_from_the_learned_potentials": {"cell_angstrom": [10.5, 10.5, 30.0], "elements": "O Si O Si O O Si Si O Si O Si O O O O Si O O O O Si Si O O O Si O O O O O Si O O O O Si O O O O Si O O Si Si Si O O O Si O O Si O O O O O O Si Si O O O O O Si Si Si Si O Hf O O Hf O O O Hf Hf O O O Hf O Hf O Hf O O Hf O O O O Hf O O O O O Hf Hf O O Hf Hf O O Hf Hf O Hf O O Hf O O O O O O O O Hf O Hf O Hf O O O O O O Hf O O O Hf Hf Hf O O O Th O Th O Ge Ge Th O O O O O Th Th O O O O O O Th", "tags": "001110000111110001010111100110010101011101101011111100110110000000000011112222222112121111212222121111112121222222222121111222211122121211112111111111111111111111111111", "positions_angstrom": [[10.264, 2.8, 5.634], [2.263, 7.018, 7.178], [1.501, 6.071, 15.5], [6.829, 9.566, 12.592], [1.29, 5.905, 10.839], [3.798, 2.827, 8.423], [10.419, 5.594, 7.674], [8.931, 3.667, 6.143], [3.517, 6.931, 6.175], [7.248, 7.055, 17.281], [5.328, 1.512, 10.254], [4.054, 2.473, 9.962], [9.087, 3.468, 14.817], [4.513, 9.484, 10.715], [2.628, 7.058, 8.759], [5.298, 7.05, 7.999], [6.586, 6.3, 8.591], [7.911, 9.919, 13.726], [7.691, 7.498, 8.656], [9.184, 6.502, 10.849], [1.378, 5.684, 6.995], [9.291, 2.915, 11.786], [4.139, 9.452, 12.315], [7.648, 5.396, 14.191], [0.725, 0.278, 11.165], [4.754, 1.205, 6.482], [3.985, 2.627, 6.819], [7.008, 10.103, 11.023], [2.002, 2.07, 13.079], [5.816, 10.239, 8.452], [1.142, 0.468, 6.264], [3.806, 6.51, 10.91], [9.658, 3.0, 8.704], [3.78, 8.08, 13.104], [2.437, 2.69, 6.27], [4.209, 4.865, 15.047], [10.167, 6.987, 8.45], [4.919, 5.328, 11.017], [4.247, 3.879, 10.701], [6.541, 7.983, 12.642], [7.506, 3.908, 5.356], [1.721, 8.412, 10.779], [5.707, 10.433, 10.077], [3.308, 9.922, 7.574], [9.196, 2.524, 10.182], [5.055, 7.336, 6.412], [0.653, 9.513, 10.163], [9.099, 7.489, 9.559], [6.176, 5.689, 10.046], [6.379, 3.041, 14.491], [9.631, 8.931, 10.08], [10.424, 5.843, 11.735], [1.452, 8.335, 6.67], [1.031, 9.946, 8.671], [2.374, 6.971, 10.328], [2.782, 1.712, 10.596], [5.306, 8.948, 6.188], [3.737, 7.399, 15.749], [5.281, 5.115, 12.569], [5.923, 6.235, 5.546], [10.247, 4.506, 8.856], [1.723, 9.815, 7.249], [6.281, 4.722, 6.118], [6.855, 5.044, 7.607], [4.933, 3.802, 6.19], [8.547, 2.899, 7.526], [9.44, 5.187, 6.453], [0.447, 2.175, 8.119], [0.943, 2.064, 6.549], [4.836, 10.209, 7.147], [2.0, 1.033, 11.837], [7.685, 3.777, 13.939], [5.793, 10.453, 19.158], [4.049, 4.006, 19.275], [0.555, 6.589, 24.58], [0.55, 9.031, 24.642], [9.305, 2.643, 24.219], [2.301, 6.638, 22.621], [4.051, 6.588, 24.578], [2.302, 1.39, 22.637], [2.301, 7.884, 24.21], [5.708, 6.626, 20.41], [5.885, 4.957, 19.189], [9.301, 9.363, 22.828], [3.953, 9.633, 17.329], [5.804, 2.643, 24.219], [5.001, 2.307, 18.502], [5.176, 0.637, 17.242], [5.371, 10.267, 13.04], [2.002, 7.161, 20.472], [5.798, 6.642, 22.621], [7.388, 2.646, 20.211], [0.554, 5.225, 23.103], [2.302, 4.108, 22.822], [7.553, 9.031, 24.644], [0.552, 3.787, 24.638], [7.487, 7.937, 20.343], [9.302, 7.886, 24.212], [9.658, 3.028, 19.251], [9.652, 0.231, 15.911], [2.207, 3.339, 15.39], [2.025, 3.138, 19.285], [4.028, 0.21, 21.069], [9.371, 6.95, 20.598], [4.052, 10.477, 23.12], [9.21, 0.074, 18.967], [9.305, 6.638, 22.625], [7.917, 4.429, 19.23], [7.553, 10.479, 23.122], [5.804, 4.113, 22.824], [7.553, 1.345, 24.596], [2.303, 2.64, 24.22], [0.552, 10.477, 23.12], [9.306, 4.109, 22.82], [7.556, 5.225, 23.101], [0.556, 1.344, 24.596], [4.05, 9.029, 24.64], [9.154, 1.417, 20.498], [4.053, 1.343, 24.595], [7.555, 0.176, 20.975], [4.051, 7.687, 19.93], [2.792, 10.298, 12.574], [4.404, 1.449, 15.614], [5.803, 9.367, 22.832], [7.556, 3.788, 24.634], [5.803, 1.394, 22.637], [5.801, 7.885, 24.21], [7.019, 7.557, 15.743], [8.339, 9.348, 15.581], [4.078, 2.713, 20.824], [4.052, 5.224, 23.103], [2.301, 9.363, 22.829], [7.624, 5.432, 20.981], [9.303, 1.39, 22.639], [6.97, 10.232, 16.902], [7.55, 6.59, 24.574], [0.519, 0.8, 20.998], [2.445, 1.38, 20.539], [0.672, 5.732, 20.964], [1.606, 9.806, 15.595], [4.052, 3.786, 24.636], [5.677, 1.437, 20.507], [3.835, 7.771, 17.738], [7.512, 9.513, 19.047], [2.194, 0.212, 18.994], [8.421, 8.135, 17.733], [3.303, 5.17, 17.69], [9.623, 5.708, 15.54], [0.724, 1.686, 17.25], [5.51, 6.684, 14.145], [0.238, 4.356, 17.025], [0.603, 3.14, 18.205], [2.718, 4.911, 16.039], [0.764, 9.866, 17.757], [0.149, 6.548, 13.183], [9.878, 1.818, 12.803], [4.006, 5.376, 20.886], [9.908, 7.966, 15.444], [5.946, 7.402, 18.208], [4.244, 2.801, 14.04], [1.775, 8.06, 14.414], [0.382, 8.287, 20.461], [9.34, 5.776, 19.092], [10.191, 4.263, 11.943], [7.701, 5.5, 17.231], [1.942, 7.682, 18.402], [7.827, 3.341, 12.369], [0.321, 1.874, 14.858]]}, "structure_after_r2SCAN": {"cell_angstrom": [10.5, 10.5, 30.0], "elements": "O Si O Si O O Si Si O Si O Si O O O O Si O O O O Si Si O O O Si O O O O O Si O O O O Si O O O O Si O O Si Si Si O O O Si O O Si O O O O O O Si Si O O O O O Si Si Si Si O Hf O O Hf O O O Hf Hf O O O Hf O Hf O Hf O O Hf O O O O Hf O O O O O Hf Hf O O Hf Hf O O Hf Hf O Hf O O Hf O O O O O O O O Hf O Hf O Hf O O O O O O Hf O O O Hf Hf Hf O O O Th O Th O Ge Ge Th O O O O O Th Th O O O O O O Th", "tags": "001110000111110001010111100110010101011101101011111100110110000000000011112222222112121111212222121111112121222222222121111222211122121211112111111111111111111111111111", "positions_angstrom": [[10.264, 2.8, 5.634], [2.263, 7.018, 7.178], [1.491, 6.681, 15.164], [6.85, 9.761, 12.486], [1.244, 6.014, 10.847], [3.798, 2.827, 8.423], [10.419, 5.594, 7.674], [8.931, 3.667, 6.143], [3.517, 6.931, 6.175], [7.23, 7.72, 17.109], [5.387, 1.64, 10.202], [4.07, 2.539, 9.961], [9.099, 3.898, 14.734], [4.477, 9.659, 10.633], [2.628, 7.058, 8.759], [5.298, 7.05, 7.999], [6.586, 6.3, 8.591], [7.925, 10.285, 13.543], [7.691, 7.498, 8.656], [9.086, 6.441, 10.754], [1.378, 5.684, 6.995], [9.212, 2.994, 11.757], [4.138, 9.629, 12.221], [7.559, 5.733, 14.09], [0.711, 0.35, 11.147], [4.754, 1.205, 6.482], [3.985, 2.627, 6.819], [7.037, 10.235, 10.915], [1.976, 2.282, 12.929], [5.816, 10.239, 8.452], [1.142, 0.468, 6.264], [3.789, 6.562, 10.887], [9.658, 3.0, 8.704], [3.774, 8.24, 12.945], [2.437, 2.69, 6.27], [4.042, 5.403, 15.004], [10.167, 6.987, 8.45], [4.902, 5.401, 11.02], [4.224, 3.928, 10.761], [6.606, 8.179, 12.574], [7.506, 3.908, 5.356], [1.757, 8.5, 10.78], [5.719, 10.556, 10.028], [3.308, 9.922, 7.574], [9.118, 2.544, 10.163], [5.055, 7.336, 6.412], [0.649, 9.557, 10.169], [9.089, 7.5, 9.537], [6.158, 5.692, 10.04], [6.332, 3.405, 14.513], [9.651, 8.914, 10.112], [10.332, 5.847, 11.649], [1.452, 8.335, 6.67], [1.031, 9.946, 8.671], [2.357, 7.038, 10.329], [2.809, 1.724, 10.526], [5.306, 8.948, 6.188], [3.736, 8.124, 15.581], [5.237, 5.283, 12.583], [5.923, 6.235, 5.546], [10.247, 4.506, 8.856], [1.723, 9.815, 7.249], [6.281, 4.722, 6.118], [6.855, 5.044, 7.607], [4.933, 3.802, 6.19], [8.547, 2.899, 7.526], [9.44, 5.187, 6.453], [0.447, 2.175, 8.119], [0.943, 2.064, 6.549], [4.836, 10.209, 7.147], [1.977, 1.166, 11.781], [7.648, 4.096, 13.916], [5.739, 11.246, 18.947], [4.002, 4.801, 19.078], [0.476, 7.497, 24.362], [0.471, 9.938, 24.424], [9.226, 3.55, 24.001], [2.222, 7.546, 22.404], [3.971, 7.496, 24.361], [2.223, 2.298, 22.42], [2.222, 8.792, 23.993], [5.659, 7.454, 20.212], [5.81, 5.755, 19.055], [9.222, 10.271, 22.611], [3.94, 10.357, 17.172], [5.725, 3.55, 24.002], [4.958, 3.091, 18.276], [5.132, 1.379, 17.023], [5.374, 10.422, 12.933], [1.992, 7.932, 20.226], [5.719, 7.55, 22.403], [7.342, 3.46, 20.019], [0.475, 6.133, 22.886], [2.223, 5.016, 22.604], [7.474, 9.939, 24.426], [0.473, 4.695, 24.42], [7.435, 8.76, 20.125], [9.223, 8.794, 23.994], [9.583, 3.814, 18.984], [9.583, 0.748, 15.904], [2.057, 3.895, 15.087], [1.963, 3.895, 19.129], [3.985, 1.044, 20.862], [9.326, 7.758, 20.349], [3.973, 11.385, 22.902], [9.132, 0.834, 18.786], [9.226, 7.546, 22.407], [7.846, 5.219, 19.044], [7.474, 11.386, 22.904], [5.724, 5.021, 22.607], [7.474, 2.253, 24.379], [2.224, 3.548, 24.002], [0.473, 11.385, 22.902], [9.227, 5.016, 22.602], [7.476, 6.133, 22.883], [0.476, 2.251, 24.378], [3.971, 9.937, 24.422], [9.072, 2.218, 20.274], [3.974, 2.251, 24.377], [7.471, 1.017, 20.767], [4.02, 8.535, 19.726], [2.774, 10.45, 12.564], [4.17, 1.987, 15.426], [5.724, 10.275, 22.614], [7.477, 4.695, 24.416], [5.724, 2.302, 22.42], [5.722, 8.793, 23.993], [6.996, 8.13, 15.547], [8.317, 9.892, 15.428], [4.031, 3.538, 20.62], [3.973, 6.132, 22.885], [2.222, 10.271, 22.611], [7.572, 6.282, 20.771], [9.224, 2.297, 22.421], [6.883, 10.878, 16.686], [7.471, 7.498, 24.357], [0.443, 1.605, 20.776], [2.388, 2.188, 20.332], [0.599, 6.577, 20.768], [1.518, 10.54, 15.452], [3.972, 4.694, 24.418], [5.617, 2.256, 20.273], [3.844, 8.513, 17.548], [7.434, 10.292, 18.796], [2.19, 0.98, 18.825], [8.382, 8.84, 17.517], [3.217, 5.851, 17.499], [9.584, 6.274, 15.194], [0.621, 2.384, 17.13], [5.461, 7.01, 14.111], [0.578, 5.166, 16.878], [0.58, 3.869, 18.027], [2.437, 5.419, 15.948], [0.696, 10.545, 17.721], [-0.146, 6.58, 13.08], [9.769, 1.903, 12.785], [3.86, 6.252, 20.658], [9.899, 8.522, 15.172], [5.931, 8.138, 18.018], [4.137, 3.396, 13.894], [1.836, 8.725, 14.374], [0.338, 9.084, 20.086], [9.297, 6.543, 18.877], [10.24, 4.254, 11.812], [7.615, 6.149, 17.083], [1.935, 8.406, 18.153], [7.806, 3.581, 12.356], [0.356, 2.245, 14.737]]}, "run_times": ["melt and quench of 2 cells with the learned potential PET-MAD, 64 runs (168 atoms): 3,576 to 6,918 s each on 4 vCPUs (AMD EPYC, Intel Xeon).", "r²SCAN relaxation, 127 runs (168 atoms): 183 to 1,219 s each on 16 vCPUs (AMD EPYC, Intel Xeon).", "HSE06 single point, 4 runs (168 atoms): 518 to 1,259 s each on 16 vCPUs (AMD EPYC, Intel Xeon)."]}